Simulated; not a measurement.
{"formula": "Sr5Ga2P6", "space_group": "Pbam", "property": "relaxed structure and formation energy", "method": {"name": "r²SCAN+rVV10", "program": "dft"}, "notes": ["A learned potential took the relaxation's first steps, and DFT finished it. No distortion of lower symmetry was looked for, except any that an order of spins or orbitals brings, so the crystal may be unstable against one.", "The hull is built from a list of measured and predicted phases of these elements, in the same method. Most of those were relaxed by a learned potential and then loosely by DFT, which in a few left the potential's cell as it was.", "A label such as Sr1 counts that element's sites, in the structure's order.", "Our list of phases has no other structure of this formula, so none was compared."], "caution": "Some of these results are doubtful; see the notes after them.", "values": {"formation_energy_eV_per_atom": -1.108, "energy_above_hull_meV_per_atom": 18, "cohesive_energy_eV_per_atom": 3.96, "band_gap_eV": 0.32, "gap_is_direct": true, "least_direct_gap_eV": 0.32, "density_g_per_cm3": 3.92, "volume_Å3_per_atom": 24.9, "magnetic_order": "none", "dimensions_of_bonding": 3, "is_polar": false, "nearest_neighbours_Å": {"P–P": 2.25, "Ga–P": 2.37, "Sr–P": 3.02}, "neighbours": {"Sr1": "6 P (4 at 3.11 and 2 at 3.18 Å) [SrP₆ octahedron, angles 83 to 97°]", "Sr2": "6 P (1 at 3.02, 2 at 3.06 and 3 at 3.07 Å) [SrP₆ octahedron, angles 82 to 97°]", "Sr3": "7 P (2 at 3.07, 4 at 3.13 and 1 at 3.33 Å) [1 more P at 3.94 Å]", "Ga": "4 P (1 at 2.37, 2 at 2.45 and 1 at 2.82 Å) [GaP₄, with angles of 105, 113 and 115°]", "P1": "2 Ga at 2.45 Å (115° apart) and 4 Sr at 3.02 to 3.33 Å", "P2": "1 P at 2.25 Å, 1 Ga at 2.82 Å and 6 Sr (2 at 3.07 and 4 at 3.13 Å)", "P3": "1 Ga at 2.37 Å and 6 Sr (2 at 3.06, 2 at 3.07 and 2 at 3.11 Å)"}, "shortest_distances_of_other_pairs_Å": {"Sr–Ga": 3.35, "Sr–Sr": 3.58}, "lowest_mixture_of_other_formulas": [{"formula": "Sr3Ga2P4", "space_group": "C2/c", "share_of_atoms": 0.462, "formation_energy_eV_per_atom": -1.059, "structure_is_from": "the Materials Project"}, {"formula": "Sr3GaP3", "space_group": "Cmce", "share_of_atoms": 0.359, "formation_energy_eV_per_atom": -1.195}, {"formula": "Sr3P4", "space_group": "Fdd2", "share_of_atoms": 0.179, "formation_energy_eV_per_atom": -1.16, "structure_is_from": "the Materials Project"}], "energy_above_that_mixture_meV_per_atom": 18}, "structure": {"cell": {"a": 11.736, "b": 13.356, "c": 4.13}, "sites": [["Sr", "2a", 0, 0, 0], ["Sr", "4g", 0.0818, 0.2581, 0], ["Sr", "4g", 0.1754, 0.5153, 0], ["Ga", "4h", 0.1813, 0.7127, 0.5], ["P", "4g", 0.1636, 0.8101, 0], ["P", "4h", 0.0093, 0.4161, 0.5], ["P", "4h", 0.1589, 0.1037, 0.5]], "relaxed_in": "r²SCAN+rVV10", "before_relaxation": {"source": "a calculated one from the Alexandria database", "space_group": "Pbam", "cell": {"a": 11.821, "b": 13.499, "c": 4.164}, "sites": [["Sr", "2a", 0, 0, 0], ["Sr", "4g", 0.081, 0.2588, 0], ["Sr", "4g", 0.1751, 0.5174, 0], ["Ga", "4h", 0.183, 0.7147, 0.5], ["P", "4g", 0.1639, 0.8113, 0], ["P", "4h", 0.01, 0.4169, 0.5], ["P", "4h", 0.1578, 0.1046, 0.5]]}}, "notes_on_the_results": {"notes": ["With a gap as narrow as this crystal's, r²SCAN+rVV10 can put the wrong valley lowest, as it does in Ge.", "Through its 6 P, Sr1 shares faces with 4 Sr, edges with 2 Sr, and corners with 10 Sr (Sr–P–Sr 125 to 140°) and 8 Ga. Through its 6 P, Sr2 shares faces with 2 Sr, edges with 4 Sr and 4 Ga, and corners with 12 Sr (Sr–P–Sr 124 to 154°). Through its 7 P, Sr3 shares faces with 5 Sr, edges with 4 Sr and 2 Ga, and corners with 9 Sr and 4 Ga. Through its 4 P, Ga shares edges with 6 Sr, and corners with 8 Sr and 2 Ga (Ga–P–Ga 115°).", "The formation energy is relative to fcc Sr (ferromagnetic in r²SCAN+rVV10, unlike the real metal; the moments lower that metal by about 8 meV per Sr atom), α-Ga and black P (measured enthalpies usually start from red P or else from white P, which lies higher).", "No moments survive from a start with parallel spins.", "The band gap is direct, at a point near k = (0, 0.37, 0). Here k is in the reciprocal axes of the conventional cell.", "In r²SCAN+rVV10, a gap as narrow as this crystal's is often half the real one, or less."], "on_the_method": {"known_error": "On compounds with a large volume per atom in our tests, it missed measured formation enthalpies by 0.06 eV per atom and volumes by 1.7% on average. Its competing phases and elements may have used any of our builds. Put on one zero, their energies agreed within 0.13 meV per atom in nine of ten, but about one magnetic run in fifty ended in another state."}}, "run_times": {"relaxation_and_ground_state": ["The learned potential PET-MAD, first guess at the structure, which DFT may not use (26 atoms): 14 s on 4 vCPUs (Intel Xeon).", "r²SCAN+rVV10 single point, 3 runs (26 atoms): from 11 s (20 k-points, spin-polarised, light settings) to 14 s (20 k-points, spin-polarised) on 16 vCPUs (AMD EPYC), summing to 38 s.", "r²SCAN+rVV10 single point (26 atoms, 20 k-points, light settings): 15 s on 4 vCPUs (AMD EPYC).", "r²SCAN+rVV10 relaxation (26 atoms, 32 k-points, 6 steps): 28 s on 16 vCPUs (AMD EPYC).", "r²SCAN+rVV10 single point with band energies, 3 runs (26 atoms, 40 k-points): from 14 s (bands at 13 k-points) to 23 s (bands at 74 k-points) on 16 vCPUs (AMD EPYC), summing to 51 s.", "Together these used 33 vCPU-minutes."]}}